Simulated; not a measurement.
{"property": "XPS core-level shifts at a defect", "host": "wurtzite ZnO", "formula": "ZnO", "space_group": "P6_3mc", "defect": "a vacancy of Zn next to an interstitial H", "symbol": "v_Zn–H_i(-1)", "charge": -1, "series": ["Core-level shifts of the host's atoms around an interstitial guest next to a vacancy of Zn in wurtzite ZnO"], "method": "Every value is calculated by DFT, and not measured, in the plane-wave PAW program VASP 6.6.1. The cell has 140 sites, on a lattice from r²SCAN in our DFT code, with one mean-value k-point, a cutoff of 410 eV, a finer grid for the density than usual and the PAW files H, O and Zn. The start is the lowest state of this charge in an earlier search of many sites, shapes and spins, in r²SCAN and HSE06. Its relaxation is in the meta-GGA r²SCAN, as a closed shell. That state's bonds, charges and core levels are used to choose at most three atoms, within 5.5 Å of the defect. On that structure, r²SCAN, the screened hybrid HSE06 and the GGA PBEsol give each one's binding energy as the difference of two total energies (ΔSCF), without and with a whole core hole. Its electron leaves the cell, the valence electrons relax, and the atoms and the other core electrons are held. The hole has no spin, and there is no spin–orbit coupling. Such an energy holds a constant of the PAW file, so only its shift is given, from a reference in the same supercell. Our own code aligns each cell with the perfect one by its far atoms' core levels, and takes out the potential of a charged defect's images, as Kumagai and Oba's point charges (Phys. Rev. B 89, 195205) in the crystal's calculated static permittivity. Bader charges are from critic2, with the smooth valence density summed in the whole density's basins, so they can differ from all-electron ones. The warm-ups start from neutral atoms' density, which in a charged cell draws a harmless warning from VASP's mixer (BRMIX).", "definitions": "A positive shift is to a higher binding energy. It's that between two peaks of one sample, with one Fermi level, in the limit of few defects. A defect that moves the Fermi level also moves all the peaks together, which isn't counted. A charged defect's own potential is counted, with no screening by free carriers or by a nearby defect of the other sign. The initial-state part is from the Kohn–Sham core level in the ground state, and the screening part is the rest, which is negative where the electrons screen the hole better than at the reference. The final state is the one that an SCF with a closed shell reached, and there are no satellites, widths or intensities. Few atoms lie beside a dilute defect, so a shift doesn't show that its peak could be seen. A small v is a vacancy.", "lab_check": "This method missed its lab check, whose mark was a mean miss of 25%. On 36 shifts of a host's atom with one or two known bonds changed, r²SCAN's mean miss was 0.63 eV, or 56% of the measured shifts' mean size (59% in HSE06 and 52% in PBEsol). Of the 34 that were measured at 0.3 eV or more, it gave 33 the right sign and 1 almost no shift, but it gave the smaller shift of Si–H in silicon the wrong sign. All are lines of O, C, Si, Ge or As, so no metal's line was checked, and none was measured at a lone defect in a bulk crystal. They are of the same bond at a surface, at an interface or in a film, where its strain, screening and charge differ. Our shift was too large in 13 of the 14 where our defect was charged (mostly O–H), and too small in 15 of the 22 where it was neutral. On 6 shifts between two forms of a guest, mostly in heavily doped or implanted samples, r²SCAN's mean miss was 2.55 eV (89%), with every sign right. Most of that miss is from two shifts in SiO₂ between forms of opposite charge, which it made about 2.5 times too large.", "known_error": "In our tests in r²SCAN, a cell about twice as large moved 35 shifts at 16 charged defects by a mean 0.02 eV (1.5% of their mean size) and at most 0.08, and 12 shifts at 6 neutral ones by a mean 0.04 eV (6%) and at most 0.15, at a deep defect in silicon. A cutoff of 600 eV with harder PAW files for the light elements moved 20 shifts by a mean 0.01 eV (0.7%). Like atoms' core levels in the perfect cells differ by up to 0.04 eV, and mostly by under 0.01, so a shift of under 0.1 eV means little. Searching 61 defects again, with three times the random moves, found a lower state at 7 of their 183 stable charges (4%).", "notes": ["H has no core level."], "lines": [{"line": "O 1s", "atom": "O2", "which": "an O that is bonded to H, and is on or near a site of its own, 1.0 Å from the nearest part of the defect", "neighbours_in_r²SCAN": "1 H at 0.98 Å and 3 Zn at 2.03 to 2.04 Å", "Bader_charge_in_r²SCAN_e": -1.31, "against": "the line of O in the perfect crystal", "shift_eV": {"r²SCAN": 1.42, "HSE06": 1.47, "PBEsol": 1.25}, "agreement_between_methods": "The three methods agree on the sign. They span 0.22 eV, or 16% of their mean size.", "parts_in_r²SCAN_eV": {"initial_state": 0.7, "screening": 0.72}, "alignment_and_images_included_in_r²SCAN_eV": -0.41, "reference_sites_in_r²SCAN": [{"neighbours": "4 Zn at 1.97 to 1.98 Å", "Bader_charge_e": -1.27}]}, {"line": "O 1s", "atom": "O3", "which": "of the O at and around the defect, the one with the largest initial-state shift, which is on or near a site of its own, 2.1 Å from the nearest part of the defect", "neighbours_in_r²SCAN": "3 Zn at 1.90 Å", "Bader_charge_in_r²SCAN_e": -1.25, "against": "the line of O in the perfect crystal", "shift_eV": {"r²SCAN": -1.4, "HSE06": -1.47, "PBEsol": -1.34}, "agreement_between_methods": "The three methods agree on the sign. They span 0.13 eV, or 9% of their mean size.", "parts_in_r²SCAN_eV": {"initial_state": -1.41, "screening": 0.01}, "alignment_and_images_included_in_r²SCAN_eV": -0.4, "reference_sites_in_r²SCAN": [{"neighbours": "4 Zn at 1.97 to 1.98 Å", "Bader_charge_e": -1.27}]}, {"line": "Zn 2p", "atom": "Zn11", "which": "of the Zn at and around the defect, the one with the largest initial-state shift, which is on or near a site of its own, 3.1 Å from the nearest part of the defect", "neighbours_in_r²SCAN": "4 O at 1.90 to 2.04 Å", "Bader_charge_in_r²SCAN_e": 1.27, "against": "the line of Zn in the perfect crystal", "shift_eV": {"r²SCAN": -0.67, "HSE06": -0.7, "PBEsol": -0.62}, "agreement_between_methods": "The three methods agree on the sign. They span 0.08 eV, or 12% of their mean size.", "parts_in_r²SCAN_eV": {"initial_state": -0.65, "screening": -0.02}, "alignment_and_images_included_in_r²SCAN_eV": -0.39, "reference_sites_in_r²SCAN": [{"neighbours": "4 O at 1.97 to 1.98 Å", "Bader_charge_e": 1.27}]}], "structure_in_r²SCAN": {"shape": "One H lies between the sites, with 1 O at 0.98 Å. A 4-fold site of Zn is empty, 0.94 Å from the H.", "largest_force_eV_per_Å": 0.04, "triplet_above_the_closed_shell_at_this_structure_and_k_point_eV": 1.99, "nearest_and_most_shifted_atoms": {"columns": "atom, x, y and z (Å from the defect's middle), Bader charge (e), and initial-state shift (eV; O 1s and Zn 2p) from its own site in the perfect crystal, or for one of the defect's own atoms from its reference", "rows": ["H1 -0.385 0.224 -0.151 +0.67 –", "O2 -1.193 0.689 -0.470 -1.31 +0.70", "O3 2.053 0.773 -0.505 -1.25 -1.41", "O4 0.355 -2.166 -0.515 -1.25 -1.41", "O5 0.348 -0.204 2.255 -1.25 -1.40", "Zn6 -1.184 0.690 -2.511 +1.28 -0.07", "Zn7 -1.197 2.614 0.183 +1.28 -0.06", "Zn8 -2.862 -0.274 0.183 +1.28 -0.06", "Zn9 -1.230 0.707 2.766 +1.26 -0.58", "O10 0.404 -0.235 -3.127 -1.27 -0.38", "Zn11 1.963 0.695 2.687 +1.27 -0.65", "Zn12 0.376 -2.050 2.694 +1.27 -0.65", "Zn13 1.994 0.692 -2.404 +1.27 -0.62", "Zn14 1.953 -2.962 0.145 +1.27 -0.64", "Zn15 3.544 -0.216 0.145 +1.27 -0.65", "Zn16 0.393 -2.080 -2.414 +1.27 -0.62"]}, "primitive_cell_Å": ["3.2354 0.0000 0.0000", "-1.6177 2.8020 0.0000", "0.0000 0.0000 5.2115"], "supercell_matrix": [[2, 4, -1], [1, -3, -1], [-4, -3, -1]], "nearest_image_Å": 12.4}, "run_times": ["r²SCAN relaxation in VASP, with core levels and a triplet's single point (140 atoms): 1,033 s on 16 vCPUs (AMD EPYC).", "r²SCAN relaxation of the perfect cell in VASP, with core levels (140 atoms): 606 s on 16 vCPUs (AMD EPYC).", "r²SCAN single point in VASP, and its Bader charges in critic2, 2 runs (140 atoms): 332 to 525 s each on 16 vCPUs (AMD EPYC).", "r²SCAN single points without a core hole and with each, in VASP, from a semilocal warm-up, 3 runs (140 atoms): 648 to 1,037 s each on 16 vCPUs (AMD EPYC, Intel Xeon).", "HSE06 single point without a core hole, in VASP, from a semilocal warm-up, 2 runs (140 atoms): 999 to 1,420 s each on 16 vCPUs (Intel Xeon).", "HSE06 single point with a core hole, in VASP, from a semilocal warm-up, 5 runs (140 atoms): 1,057 to 1,996 s each on 16 vCPUs (AMD EPYC, Intel Xeon).", "PBEsol single points without a core hole and with each, in VASP, from a semilocal warm-up, 3 runs (140 atoms): 512 to 560 s each on 16 vCPUs (AMD EPYC).", "PBEsol single point without a core hole, in VASP, from a semilocal warm-up (140 atoms): 241 s on 16 vCPUs (AMD EPYC)."]}